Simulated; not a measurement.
{"formula": "V2NiPd8", "space_group": "C2/m", "property": "relaxed structure and formation energy", "method": {"name": "r²SCAN", "program": "dft", "known_error": "On magnetic metals in our tests, it missed measured formation enthalpies by 0.08 eV per atom and volumes by 2% on average. Its competing phases and elements may have used any of our builds. Put on one zero, their energies agreed within 0.13 meV per atom in nine of ten, but about one magnetic run in fifty ended in another state."}, "notes": ["A learned potential took the relaxation's first steps, and DFT finished it. No distortion of lower symmetry was looked for, except any that an order of spins or orbitals brings, so the crystal may be unstable against one.", "The hull is built from a list of measured and predicted phases of these elements, in the same method. Most of those were relaxed by a learned potential and then loosely by DFT, which in a few left the potential's cell as it was.", "In our tests the cohesive energies of 22 transition metals missed by 0.4 eV per atom on average, and a compound carries its elements' errors in proportion.", "The states at the Fermi level are averaged over about 0.1 eV.", "A label such as Pd1 counts that element's sites, in the structure's order.", "The formation energy is relative to bcc V, ferromagnetic fcc Ni and fcc Pd (ferromagnetic in r²SCAN, unlike the real metal; the moments lower that metal by about 10 meV per Pd atom).", "Our list of phases has no other structure of this formula, so none was compared.", "r²SCAN can give a metal moments that are too large, or that the real one lacks, and can choose the wrong order."], "values": {"formation_energy_eV_per_atom": -0.174, "energy_above_hull_meV_per_atom": 53, "cohesive_energy_eV_per_atom": 4.43, "band_gap_eV": 0.0, "states_at_fermi_level_per_eV_per_atom": 0.67, "unenhanced_sommerfeld_coefficient_mJ_per_K2_per_mol_of_atoms": 1.58, "density_g_per_cm3": 10.63, "volume_Å3_per_atom": 14.37, "magnetic_order": "ferrimagnetic", "kind_of_order_is_decided_in_this_method": true, "net_moment_μB_per_formula_unit": 2.41, "dimensions_of_bonding": 3, "is_polar": false, "nearest_neighbours_Å": {"Ni–Pd": 2.65, "V–Pd": 2.65}, "neighbours": {"V": "10 Pd at 2.65 to 2.74 Å and 2 V at 2.85 Å [cuboctahedron]", "Ni": "12 Pd at 2.65 to 2.80 Å [cuboctahedron]", "Pd1": "3 V (2 at 2.67 and 1 at 2.70 Å), 8 Pd at 2.70 to 2.86 Å and 1 Ni at 2.74 Å [cuboctahedron]", "Pd2": "3 V (1 at 2.65 and 2 at 2.74 Å), 1 Ni at 2.65 Å and 8 Pd (3 at 2.72, 3 at 2.73 and 2 at 2.76 Å) [cuboctahedron]", "Pd3": "3 V (1 at 2.66 and 2 at 2.67 Å), 7 Pd at 2.70 to 2.78 Å and 2 Ni at 2.80 Å [cuboctahedron]", "Pd4": "1 V at 2.67 Å, 9 Pd at 2.72 to 2.81 Å and 2 Ni at 2.72 Å [cuboctahedron]"}, "shortest_distances_of_other_pairs_Å": {"V–Ni": 3.83, "Ni–Ni": 3.91}, "lowest_mixture_of_other_formulas": [{"formula": "VPd5", "space_group": "Cmmm", "share_of_atoms": 0.818, "formation_energy_eV_per_atom": -0.224, "structure_is_from": "Alexandria"}, {"formula": "VNi3", "space_group": "I4/mmm", "share_of_atoms": 0.121, "formation_energy_eV_per_atom": -0.223, "structure_is_from": "the Materials Project"}, {"formula": "VPd3", "space_group": "I4/mmm", "share_of_atoms": 0.061, "formation_energy_eV_per_atom": -0.278, "structure_is_from": "the Materials Project"}], "energy_above_that_mixture_meV_per_atom": 53}, "structure": {"cell": {"a": 13.768, "b": 3.91, "c": 6.102, "beta": 105.75}, "sites": [["V", "4i", 0.2759, 0, 0.3551], ["Ni", "2a", 0, 0, 0], ["Pd", "4i", 0.0971, 0, 0.4566], ["Pd", "4i", 0.1791, 0, 0.9165], ["Pd", "4i", 0.3567, 0, 0.8033], ["Pd", "4i", 0.4554, 0, 0.2663]], "relaxed_in": "r²SCAN", "before_relaxation": {"source": "a calculated one from the Alexandria database", "space_group": "C2/m", "cell": {"a": 13.869, "b": 3.934, "c": 6.165, "beta": 106.15}, "sites": [["V", "4i", 0.2766, 0, 0.3524], ["Ni", "2a", 0, 0, 0], ["Pd", "4i", 0.0985, 0, 0.4552], ["Pd", "4i", 0.1798, 0, 0.9148], ["Pd", "4i", 0.3562, 0, 0.8014], ["Pd", "4i", 0.4547, 0, 0.2668]]}}, "run_times": {"relaxation_and_ground_state": ["The learned potential PET-OMat, first guess at the structure, which DFT may not use (11 atoms): 8 s on 4 vCPUs (AMD EPYC).", "r²SCAN single point, 2 runs (11 atoms): 27 s (225 k-points, light settings) and 40 s (72 k-points, spin-polarised) on 4 vCPUs (Intel Xeon).", "r²SCAN single point, 19 runs (spin-polarised): from 10 s (11 atoms, 240 k-points, light settings) to 1.7 min (22 atoms, 144 k-points, light settings) on 16 vCPUs, summing to 16 min.", "r²SCAN relaxation, 2 runs (11 atoms, 240 k-points, spin-polarised, 5 steps): 46 to 59 s each on 16 vCPUs (Intel Xeon).", "r²SCAN single point with band energies (11 atoms, 600 k-points, bands at 404 k-points, spin-polarised): 58 s on 16 vCPUs (Intel Xeon).", "Together these used 5.0 vCPU-hours."]}}